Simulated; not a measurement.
{"formula": "SrNiBi2", "space_group": "P4/nmm", "property": "relaxed structure and formation energy", "method": {"name": "r²SCAN+rVV10", "program": "our DFT code"}, "notes": ["A learned potential took the relaxation's first steps, and DFT finished it. No distortion of lower symmetry was looked for, except any that an order of spins or orbitals brings, so the crystal may be unstable against one.", "The values with spin–orbit coupling rest on a further run, with no atom moved. All the others leave it out. In our tests on six compounds, our DFT code and VASP differed by 0.01 eV per atom on average in the coupling's effect on the formation energy.", "The hull is built from a list of measured and predicted phases of these elements, in the same method. Most of those were relaxed by a learned potential and then loosely by DFT, which in a few left the potential's cell as it was.", "In our tests the cohesive energies of 22 transition metals missed by 0.4 eV per atom on average, and a compound carries its elements' errors in proportion.", "Without spin–orbit coupling, which lowers free atoms of Tl, Pb, Bi and Po, the cohesive energy is too high.", "The states at the Fermi level are averaged over about 0.1 eV.", "A label such as Bi1 counts that element's sites, in the structure's order.", "Our list of phases has no other structure of this formula, so none was compared."], "values": {"formation_energy_eV_per_atom": -0.461, "energy_above_hull_meV_per_atom": 84, "cohesive_energy_eV_per_atom": 3.45, "band_gap_eV": 0.0, "states_at_fermi_level_per_eV_per_atom": 0.63, "unenhanced_sommerfeld_coefficient_mJ_per_K2_per_mol_of_atoms": 1.48, "density_g_per_cm3": 8.63, "volume_Å3_per_atom": 27.15, "magnetic_order": "none", "formation_energy_with_spin_orbit_eV_per_atom": -0.447, "band_gap_with_spin_orbit_eV": 0.0, "states_at_fermi_level_with_spin_orbit_per_eV_per_atom": 0.67, "dimensions_of_bonding": 3, "is_polar": false, "nearest_neighbours_Å": {"Ni–Bi": 2.61, "Bi–Bi": 3.23, "Sr–Ni": 3.4}, "neighbours": {"Sr": "4 Ni at 3.40 Å and 8 Bi (4 at 3.47 and 4 at 3.52 Å) [1 more Bi at 3.78 Å]", "Ni": "4 Bi at 2.61 Å, 4 Ni at 3.23 Å and 4 Sr at 3.40 Å", "Bi1": "4 Bi at 3.23 Å and 4 Sr at 3.52 Å", "Bi2": "4 Ni at 2.61 Å and 4 Sr at 3.47 Å [1 more Sr at 3.78 Å]"}, "lowest_mixture_of_other_formulas": [{"formula": "SrBi2", "space_group": "P2_1/m", "share_of_atoms": 0.75, "formation_energy_eV_per_atom": -0.726, "structure_is_by_analogy": true}, {"formula": "Ni", "share_of_atoms": 0.25}], "energy_above_that_mixture_meV_per_atom": 84}, "structure": {"origin_choice": 2, "cell": {"a": 4.572, "c": 10.392}, "sites": [["Sr", "2c", 0.25, 0.25, 0.2426], ["Ni", "2a", 0.75, 0.25, 0], ["Bi", "2b", 0.75, 0.25, 0.5], ["Bi", "2c", 0.25, 0.25, 0.8789]], "relaxed_in": "r²SCAN+rVV10", "before_relaxation": {"source": "a calculated one from the Alexandria database", "space_group": "P4/nmm", "origin_choice": 2, "cell": {"a": 4.636, "c": 10.447}, "sites": [["Sr", "2c", 0.25, 0.25, 0.2406], ["Ni", "2a", 0.75, 0.25, 0], ["Bi", "2b", 0.75, 0.25, 0.5], ["Bi", "2c", 0.25, 0.25, 0.8757]]}}, "notes_on_the_results": {"notes": ["The formation energy is relative to fcc Sr (ferromagnetic in r²SCAN+rVV10, unlike the real metal; the moments lower that metal by about 8 meV per Sr atom), ferromagnetic fcc Ni and rhombohedral Bi.", "No lower state came from starting with parallel or opposed spins."], "on_the_method": {"known_error": "On compounds with a large volume per atom in our tests, it missed measured formation enthalpies by 0.06 eV per atom and volumes by 1.7% on average. Its competing phases and elements may have used any of our builds. Put on one zero, their energies agreed within 0.13 meV per atom in nine of ten, but about one magnetic run in fifty ended in another state."}}, "run_times": {"relaxation_and_ground_state": ["The learned potential PET-OMat, first guess at the structure, which DFT may not use (8 atoms): 7 s on 4 vCPUs (AMD EPYC).", "Our DFT code, r²SCAN+rVV10 single point, 7 runs (8 atoms): from 10 s (144 k-points, light settings) to 27 s (384 k-points) on 4 vCPUs (Intel Xeon), summing to 2.1 min.", "Our DFT code, r²SCAN+rVV10 single point, 3 runs (16 atoms, 72 k-points, spin-polarised, light settings): 6 to 8 s each on 16 vCPUs, summing to 22 s.", "Our DFT code, r²SCAN+rVV10 relaxation (8 atoms, 192 k-points, 4 steps): 12 s on 16 vCPUs (Intel Xeon).", "Our DFT code, r²SCAN+rVV10 single point with band energies (8 atoms, 196 k-points, bands at 121 k-points): 24 s on 16 vCPUs (Intel Xeon).", "Our DFT code, r²SCAN+rVV10 single point with density of states (8 atoms, 147 k-points, 1,176-point k-mesh for the density of states): 9 s on 16 vCPUs (Intel Xeon).", "Our DFT code, r²SCAN+rVV10+SOC single point with density of states (8 atoms, 147 k-points, 1,176-point k-mesh for the density of states): 26 s on 16 vCPUs (Intel Xeon).", "Together these used 34 vCPU-minutes."]}}